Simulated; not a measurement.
{"formula": "MgAu2ZnGa", "space_group": "P3m1", "property": "Mössbauer parameters", "of": {"nucleus": "197Au"}, "method": {"name": "r²SCAN", "program": "dft", "known_error": "Those of linear gold(I) were 11 to 38% too small, and those of square-planar gold(III) up to 1.9 mm/s off, most of all where the measured one is near zero."}, "notes": ["Spin–orbit coupling is left out, which can move the gradients at and beside Au. In our tests it moved some heavy elements' by next to nothing, and Bi's in Bi₂Se₃ by over half.", "The line was fitted to shifts from −1.47 to +2.45 mm/s, so one outside that range may be further off."], "structure": {"cell": {"a": 4.493, "c": 5.201}, "sites": [["Mg", "1a", 0, 0, 0], ["Au", "1b", "1/3", "2/3", 0.1688], ["Au", "1c", "2/3", "1/3", 0.8339], ["Zn", "1b", "1/3", "2/3", 0.6564], ["Ga", "1c", "2/3", "1/3", 0.3504]], "relaxed_in": "r²SCAN", "starting_structure": "a calculated one from the Alexandria database"}, "values": {"sites": {"Au1": {"isomer_shift_mm_per_s": null, "quadrupole_splitting_mm_per_s": -1.17, "Vzz_1e21_V_per_m2": -11.1, "asymmetry": 0, "Vzz_axis": "along c (towards a neighbouring Zn)"}, "Au2": {"isomer_shift_mm_per_s": null, "quadrupole_splitting_mm_per_s": -0.8, "Vzz_1e21_V_per_m2": -7.51, "asymmetry": 0, "Vzz_axis": "along c (towards a neighbouring Ga)"}}}, "ground_state": {"method": "r²SCAN", "program": "dft", "energy_above_hull_meV_per_atom": 7, "magnetic_order": "none"}, "notes_on_the_results": {"notes": ["The parameters are for atoms at rest. Velocities are for the γ ray of 77.3 keV. The splitting has the sign of eQVzz, for the ground level's tabulated quadrupole moment Q of +547 mb (Stone, IAEA, INDC(NDS)-0833, 2021). A site's number counts its element's sites in the structure's order.", "At Au1 the isomer shift comes out as +3.93 mm/s.", "At Au2 the isomer shift comes out as +3.92 mm/s.", "By Löwdin's projections in the DFT code, Au1's d orbitals hold 9.71 electrons, and dxy + dx²−y² − (dxz + dyz)/2 − dz² is +0.01, with z along the axis of Vzz; Au2's d orbitals hold 9.72 electrons, and dxy + dx²−y² − (dxz + dyz)/2 − dz² is +0.09, with z along the axis of Vzz. These counts move charge from anions to cations, so they compare only between sites with like neighbours, and to about 0.03 electron. A positive imbalance makes Vzz more positive, but uneven p orbitals, which aren't counted, often outweigh it.", "The isomer shift is against a source in Pt, from the density at the nucleus by a straight line that is fitted to the measured shifts of 12 sites. It misses those by nearly a fifth of their range, so the shift isn't given as a value."]}, "run_times": {"this_property": ["r²SCAN single point with electric field gradients (5 atoms, 5,184 k-points): 73 s on 4 vCPUs (Intel Xeon).", "r²SCAN single point with electric field gradients on a coarser k-mesh as a check (5 atoms, 2,304 k-points): 63 s on 4 vCPUs (Intel Xeon).", "r²SCAN single point (5 atoms, 1,152 k-points): 23 s on 4 vCPUs (AMD EPYC).", "Together these used 11 vCPU-minutes."]}}